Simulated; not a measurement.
{"formula": "Ca3Ru2Zn9", "space_group": "Immm", "property": "relaxed structure and formation energy", "method": {"name": "r²SCAN", "program": "dft", "known_error": "On alloys and other crystals with few anions or none in our tests, it missed measured formation enthalpies by 0.05 eV per atom and volumes by 1.5% on average. Its competing phases and elements may have used any of our builds. Put on one zero, their energies agreed within 0.13 meV per atom in nine of ten, but about one magnetic run in fifty ended in another state."}, "notes": ["A learned potential took the relaxation's first steps, and DFT finished it. No distortion of lower symmetry was looked for, except any that an order of spins or orbitals brings, so the crystal may be unstable against one.", "The hull is built from a list of measured and predicted phases of these elements, in the same method. Most of those were relaxed by a learned potential and then loosely by DFT, which in a few left the potential's cell as it was.", "In our tests the cohesive energies of 22 transition metals missed by 0.4 eV per atom on average, and a compound carries its elements' errors in proportion.", "The states at the Fermi level are averaged over about 0.1 eV.", "A label such as Ca1 counts that element's sites, in the structure's order.", "The formation energy is relative to fcc Ca, hcp Ru and hcp Zn.", "Our list of phases has no other structure of this formula, so none was compared."], "structure": {"cell": {"a": 4.262, "b": 9.241, "c": 12.724}, "sites": [["Ca", "2a", 0, 0, 0], ["Ca", "4i", 0, 0, 0.3018], ["Ru", "4h", 0, 0.1781, 0.5], ["Zn", "2d", 0.5, 0, 0.5], ["Zn", "8l", 0, 0.2789, 0.117], ["Zn", "8l", 0, 0.3557, 0.3443]], "relaxed_in": "r²SCAN", "before_relaxation": {"source": "a calculated one from the Alexandria database", "space_group": "Immm", "cell": {"a": 4.282, "b": 9.381, "c": 12.881}, "sites": [["Ca", "2a", 0, 0, 0], ["Ca", "4i", 0, 0, 0.3033], ["Ru", "4h", 0, 0.1794, 0.5], ["Zn", "2d", 0.5, 0, 0.5], ["Zn", "8l", 0, 0.2795, 0.119], ["Zn", "8l", 0, 0.3569, 0.3435]]}}, "values": {"formation_energy_eV_per_atom": -0.226, "energy_above_hull_meV_per_atom": 28, "cohesive_energy_eV_per_atom": 2.52, "band_gap_eV": 0.0, "states_at_fermi_level_per_eV_per_atom": 0.41, "unenhanced_sommerfeld_coefficient_mJ_per_K2_per_mol_of_atoms": 0.96, "density_g_per_cm3": 6.04, "volume_Å3_per_atom": 17.9, "magnetic_order": "none", "dimensions_of_bonding": 3, "is_polar": false, "nearest_neighbours_Å": {"Zn–Zn": 2.52, "Ru–Zn": 2.57, "Ca–Zn": 2.98, "Ca–Ru": 3.01}, "neighbours": {"Ca1": "12 Zn (4 at 2.98 and 8 at 3.20 Å)", "Ca2": "2 Ru at 3.01 Å and 14 Zn at 3.13 to 3.49 Å", "Ru": "8 Zn (2 at 2.57, 4 at 2.63 and 2 at 2.69 Å) and 2 Ca at 3.01 Å", "Zn1": "4 Zn at 2.53 Å, 4 Ru at 2.69 Å and 4 Ca at 3.30 Å", "Zn2": "5 Zn (2 at 2.52, 1 at 2.53 and 2 at 2.98 Å), 2 Ru at 2.63 Å and 4 Ca (1 at 2.98, 2 at 3.13 and 1 at 3.49 Å)", "Zn3": "4 Zn (2 at 2.52, 1 at 2.67 and 1 at 2.98 Å), 1 Ru at 2.57 Å and 5 Ca (2 at 3.13, 2 at 3.20 and 1 at 3.33 Å)"}, "shortest_distances_of_other_pairs_Å": {"Ru–Ru": 3.29, "Ca–Ca": 3.84}, "lowest_mixture_of_other_formulas": [{"formula": "CaZn2", "space_group": "Imma", "share_of_atoms": 0.643, "formation_energy_eV_per_atom": -0.318, "structure_is_from": "the Materials Project"}, {"formula": "RuZn3", "space_group": "I4/mmm", "share_of_atoms": 0.286, "formation_energy_eV_per_atom": -0.175, "structure_is_from": "the Materials Project"}, {"formula": "Ru", "share_of_atoms": 0.071}], "energy_above_that_mixture_meV_per_atom": 28}, "notes_on_the_results": {"notes": ["No lower state came from starting with parallel or opposed spins."]}, "run_times": {"relaxation_and_ground_state": ["The learned potential PET-MAD, first guess at the structure, which DFT may not use (14 atoms): 13 s on 4 vCPUs (AMD EPYC).", "r²SCAN single point, 9 runs (14 atoms): from 13 s (135 k-points, light settings) to 42 s (135 k-points, spin-polarised, light settings) on 4 vCPUs (AMD EPYC), summing to 3.5 min.", "r²SCAN single point, 5 runs: from 14 s (14 atoms, 400 k-points) to 33 s (28 atoms, 96 k-points, spin-polarised, light settings) on 16 vCPUs (AMD EPYC), summing to 1.9 min.", "r²SCAN relaxation (14 atoms, 160 k-points, 6 steps): 14 s on 16 vCPUs (AMD EPYC).", "r²SCAN single point with band energies (14 atoms, 189 k-points, bands at 166 k-points): 18 s on 16 vCPUs (AMD EPYC).", "Together these used 54 vCPU-minutes."]}}